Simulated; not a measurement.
{"material": "Pd₃B on diamond(110)", "family": "contacts to diamond", "design": {"semiconductor": "diamond", "face": "(110)", "contact": "Pd3B", "termination": null}, "name": "Pd₃B on diamond(110)", "semiconductor": "diamond", "semiconductor_face": "(110)", "contact": "Pd3B", "contact_structure": "relaxed from COD 1511295", "contact_space_group": "Pnma", "spin": "none, so any magnetic order is left out", "terminating_element": null, "segregated_element": null, "method": "Periodic cells of alternating semiconductor and contact, each with two interfaces and its own orientation of the contact, which takes the strain. The learned potential PET-MAD chose each cell's endings and arrangement. Our DFT code then relaxed all but the semiconductor's middle in r²SCAN (PAW, 480 eV). A barrier joins r²SCAN's Fermi level to the bulk's HSE06 band edges through the electrostatic potential in that middle, with spin–orbit coupling in the valence edge. It and the interface energy are means of the cell's two interfaces. The interface energy is against the bulk semiconductor and the strained contact, whose strain energy is the learned potential's, at the chemical potentials given, which are in the middle of any range that is left free, and against the pure element for any added atoms. That with no reservoir has each cell at the potentials that favour it least, of those that the two crystals allow. A relaxation has settled once its forces are under 0.12 eV/Å and the next step promises under 0.03 eV, or once they are under 0.35 eV/Å and two steps have gained under 0.03 eV.", "check_against_measurements": {"summary": "This method failed its comparison with measurements on such contacts. Against published hole barriers of 38 contacts on bare or terminated diamond, it was 0.62 eV off (root mean square), and 0.31 eV too high on average. The difference between two contacts or terminations was 0.66 eV off, which ties with the 0.67 eV of predicting none. Compounds and interface energies are unchecked. That comparison came before terminated faces were made to keep their order, and a rerun of most of those cases was no better. The calculated gap is 5.30 eV, against a measured 5.47 (as quoted by Baumann and Nemanich, Journal of Applied Physics 83, 2072, 1998). So these values are this method's, and aren't known to be a real contact's.", "properties": {}}, "notes": ["every interface is clean and at 0 K; the search lets the outer 3 to 4 Å of each crystal mix, which for a reactive metal can take up most or all of the contact, as that may be only 11 Å thick", "the search is short and can miss the lowest arrangement, and the barriers have no image lowering or band bending", "the k-mesh is shifted to leave out the zone's centre, so states at a band's very edge aren't sampled; a negative barrier means that the Fermi level lies in the band, and its size is rough", "VASP supplied the band edges' small steps from the k-mesh to the true extrema, and the spin–orbit shift"], "electron_barrier_eV": 4.18, "hole_barrier_eV": 1.12, "hse06_band_gap_eV": 5.3, "interface_energy_J_per_m2": 4.38, "interface_energy_with_no_reservoir_J_per_m2": 4.48, "values_are": "means over the cells", "cells_without_a_result": 0, "barrier_standard_error_eV": 0.1, "barrier_standard_error_is": "from the 0.14 eV by which such a contact's cells usually scatter", "chemical_potentials_against_the_elements_eV": {"C": 0.0, "Pd": -0.18, "B": -0.55}, "cells": [{"contact_face": "(101)", "contact_strains_percent": [-1.0, -2.8], "area_angstrom2": 53.8, "formula": "C156B14Pd36", "electron_barrier_eV": 4.23, "hole_barrier_eV": 1.07, "interface_energy_J_per_m2": 4.33, "rough_electron_barriers_at_the_semiconductors_upper_and_lower_faces_from_the_field_in_its_middle_eV": [4.09, 4.36], "k_mesh": [4, 4, 1], "largest_force_eV_per_angstrom": 0.214, "relaxation_settled": true, "thickest_mixed_layer_angstrom": 0.0, "contact_atoms": 50, "contact_atoms_over_3.6_angstrom_from_the_semiconductors": 28, "structure_from_the_learned_potential": {"lattice_angstrom": [[0.0, 7.121, 0.0], [-7.553, 0.0, 0.0], [-2.475, -0.508, 28.529]], "species": ["Pd", "Pd", "Pd", "Pd", "Pd", "Pd", "Pd", "Pd", "B", "Pd", "Pd", "B", "Pd", "Pd", "B", "B", "B", "C", "C", "C", "C", "C", "C", "C", "C", "C", "C", "C", "C", "C", "C", "C", "C", "C", "C", "C", "C", "C", "C", "C", "C", "C", "C", "C", "C", "C", "C", "C", "C", "C", "C", "C", "C", "C", "C", "C", "C", "C", "C", "C", "C", "C", "C", "C", "C", "C", "C", "C", "C", "C", "C", "C", "C", "C", "C", "C", "C", "C", "C", "C", "C", "C", "C", "C", "C", "C", "C", "C", "C", "C", "C", "C", "C", "C", "C", "C", "C", "C", "C", "C", "C", "C", "C", "C", "C", "C", "C", "C", "C", "C", "C", "C", "C", "C", "C", "C", "C", "C", "C", "C", "C", "C", "C", "C", "C", "C", "C", "C", "C", "C", "C", "C", "C", "C", "C", "C", "C", "C", "C", "C", "C", "C", "C", "C", "C", "C", "C", "C", "C", "C", "C", "C", "C", "C", "C", "C", "C", "C", "C", "C", "C", "C", "C", "C", "C", "C", "C", "C", "C", "C", "C", "C", "C", "B", "Pd", "Pd", "Pd", "Pd", "Pd", "Pd", "Pd", "Pd", "B", "Pd", "Pd", "B", "B", "Pd", "Pd", "B", "Pd", "Pd", "Pd", "Pd", "Pd", "Pd", "Pd", "Pd", "B", "B", "Pd", "Pd", "Pd", "Pd", "B", "B"], "cartesian_positions_angstrom": [[-2.575, 4.624, -11.438], [-4.983, 6.031, -11.24], [-0.156, 5.995, -11.237], [-6.323, 1.392, -11.009], [-2.6, 0.101, -10.241], [-1.218, 2.511, -10.128], [-3.921, 2.496, -10.062], [-6.308, 3.912, -9.901], [-6.359, 6.715, -9.84], [-3.836, 4.972, -8.932], [-1.142, 4.899, -8.912], [-2.526, 3.332, -8.496], [-0.298, 0.442, -8.477], [-4.943, 0.488, -8.468], [-4.994, 3.337, -8.397], [-2.359, 6.956, -8.278], [-6.992, 4.034, -7.938], [-2.482, 2.585, -7.065], [-7.453, 2.719, -6.948], [-4.992, 2.639, -6.962], [-1.166, 1.821, -6.942], [-6.375, 5.292, -6.916], [-5.076, 6.164, -6.91], [-3.766, 1.758, -6.903], [-2.532, 6.236, -6.886], [-3.803, 5.4, -6.885], [-6.244, 1.798, -6.878], [-1.265, 5.398, -6.852], [-0.028, 6.204, -6.84], [-3.772, 4.426, -5.705], [-2.518, 3.542, -5.714], [-1.265, 4.411, -5.689], [-3.774, 0.872, -5.682], [-1.231, 0.916, -5.679], [-5.03, 3.57, -5.667], [-6.29, 0.878, -5.673], [-5.05, 7.115, -5.663], [-2.503, 0.031, -5.654], [-7.546, 0.022, -5.651], [-6.298, 4.439, -5.622], [-7.538, 3.56, -5.625], [-2.523, 2.666, -4.429], [-5.033, 2.665, -4.41], [-3.759, 5.344, -4.408], [-2.496, 6.238, -4.407], [-1.262, 1.786, -4.4], [-3.78, 1.777, -4.408], [-1.249, 5.333, -4.406], [-5.027, 6.228, -4.398], [0.007, 6.235, -4.394], [-6.294, 1.782, -4.404], [-6.284, 5.342, -4.388], [-7.559, 2.665, -4.395], [0.0, 0.0, -3.147], [-1.259, 4.451, -3.147], [0.0, 3.561, -3.147], [-1.259, 0.89, -3.147], [-5.036, 0.0, -3.147], [-6.294, 4.451, -3.147], [-5.036, 3.561, -3.147], [-6.294, 0.89, -3.147], [-2.518, 0.0, -3.147], [-3.777, 4.451, -3.147], [-2.518, 3.561, -3.147], [-3.777, 0.89, -3.147], [-6.294, 1.78, -1.888], [0.0, 6.231, -1.888], [-6.294, 5.341, -1.888], [0.0, 2.67, -1.888], [-3.777, 1.78, -1.888], [-5.036, 6.231, -1.888], [-3.777, 5.341, -1.888], [-5.036, 2.67, -1.888], [-1.259, 1.78, -1.888], [-2.518, 6.231, -1.888], [-1.259, 5.341, -1.888], [-2.518, 2.67, -1.888], [-5.036, 3.561, -0.629], [-6.294, 0.89, -0.629], [-5.036, 0.0, -0.629], [-6.294, 4.451, -0.629], [-2.518, 3.561, -0.629], [-3.777, 0.89, -0.629], [-2.518, 0.0, -0.629], [-3.777, 4.451, -0.629], [0.0, 3.561, -0.629], [-1.259, 0.89, -0.629], [0.0, 0.0, -0.629], [-1.259, 4.451, -0.629], [-3.777, 5.341, 0.629], [-5.036, 2.67, 0.629], [-3.777, 1.78, 0.629], [-5.036, 6.231, 0.629], [-1.259, 5.341, 0.629], [-2.518, 2.67, 0.629], [-1.259, 1.78, 0.629], [-2.518, 6.231, 0.629], [-6.294, 5.341, 0.629], [-7.553, 2.67, 0.629], [-6.294, 1.78, 0.629], [-7.553, 6.231, 0.629], [-2.518, 0.0, 1.888], [-3.777, 4.451, 1.888], [-2.518, 3.561, 1.888], [-3.777, 0.89, 1.888], [0.0, 0.0, 1.888], [-1.259, 4.451, 1.888], [0.0, 3.561, 1.888], [-1.259, 0.89, 1.888], [-5.036, 0.0, 1.888], [-6.294, 4.451, 1.888], [-5.036, 3.561, 1.888], [-6.294, 0.89, 1.888], [-1.259, 1.78, 3.147], [-2.518, 6.231, 3.147], [-1.259, 5.341, 3.147], [-2.518, 2.67, 3.147], [-6.294, 1.78, 3.147], [-7.553, 6.231, 3.147], [-6.294, 5.341, 3.147], [-7.553, 2.67, 3.147], [-3.777, 1.78, 3.147], [-5.036, 6.231, 3.147], [-3.777, 5.341, 3.147], [-5.036, 2.67, 3.147], [-0.004, -0.004, 4.407], [-6.296, 0.889, 4.396], [-5.036, 0.0, 4.403], [-2.514, -0.002, 4.408], [-7.553, 3.564, 4.403], [-2.52, 3.564, 4.404], [-1.259, 4.45, 4.404], [-1.26, 0.894, 4.404], [-5.033, 3.561, 4.414], [-6.293, 4.447, 4.402], [-3.776, 4.451, 4.412], [-3.776, 0.887, 4.412], [-0.002, 6.22, 5.66], [-6.298, 1.777, 5.659], [-2.517, 6.226, 5.665], [-1.258, 5.33, 5.663], [-5.029, 6.219, 5.661], [-7.551, 2.666, 5.658], [-1.26, 1.791, 5.667], [-6.293, 5.333, 5.668], [-5.032, 2.666, 5.669], [-2.523, 2.673, 5.664], [-3.775, 5.339, 5.678], [-3.773, 1.78, 5.678], [-6.294, 0.868, 6.891], [-5.044, 7.109, 6.902], [-0.019, 0.019, 6.915], [-1.257, 0.907, 6.924], [-2.505, 0.024, 6.93], [-1.261, 4.394, 6.925], [-2.523, 3.559, 6.939], [-7.537, 3.526, 6.946], [-6.305, 4.44, 6.955], [-3.767, 0.869, 6.956], [-5.034, 3.581, 6.96], [-3.783, 4.472, 6.973], [-1.284, 5.348, 8.095], [-0.069, 6.19, 8.121], [-2.491, 6.214, 8.135], [-5.007, 2.601, 8.132], [-6.374, 5.383, 8.183], [-6.211, 1.691, 8.192], [-3.743, 1.828, 8.19], [-2.494, 2.65, 8.2], [-3.762, 5.44, 8.226], [-1.237, 1.797, 8.219], [-7.504, 2.588, 8.224], [-5.117, 6.256, 8.253], [-5.537, 0.453, 9.208], [-1.257, 0.173, 9.656], [-7.402, 4.155, 9.698], [-2.635, 4.243, 9.696], [-5.032, 3.254, 10.049], [-3.752, 1.002, 10.25], [-5.135, 5.728, 10.916], [-6.499, 1.022, 10.984], [-1.292, 2.444, 11.217], [-1.476, 4.489, 11.659], [-2.67, 6.188, 11.978], [-0.01, 5.931, 12.133], [-1.14, 0.555, 12.138], [-4.875, 1.939, 12.037], [-3.61, 3.599, 12.339], [-6.362, 3.501, 12.381], [-5.041, 5.166, 12.885], [-4.999, 0.194, 13.258], [-2.586, 1.387, 13.525], [-7.442, 1.397, 13.651], [-1.229, 3.916, 13.737], [-5.001, 2.617, 14.608], [-3.642, 5.197, 14.569], [-6.36, 5.188, 14.606], [-1.227, 6.488, 14.846], [-1.284, 1.435, 15.367], [-1.25, 4.642, 15.847], [-3.616, 0.48, 15.94], [-6.329, 0.511, 16.0], [-2.611, 3.001, 16.0], [-7.446, 3.006, 16.027], [-4.98, 5.942, 16.034], [-4.9, 2.019, 16.616]]}, "structure_relaxed_in_r2scan": {"lattice_angstrom": [[0.0, 7.121, 0.0], [-7.553, 0.0, 0.0], [-2.551, -0.665, 28.476]], "species": ["Pd", "Pd", "Pd", "Pd", "Pd", "Pd", "Pd", "Pd", "B", "Pd", "Pd", "B", "Pd", "Pd", "B", "B", "B", "C", "C", "C", "C", "C", "C", "C", "C", "C", "C", "C", "C", "C", "C", "C", "C", "C", "C", "C", "C", "C", "C", "C", "C", "C", "C", "C", "C", "C", "C", "C", "C", "C", "C", "C", "C", "C", "C", "C", "C", "C", "C", "C", "C", "C", "C", "C", "C", "C", "C", "C", "C", "C", "C", "C", "C", "C", "C", "C", "C", "C", "C", "C", "C", "C", "C", "C", "C", "C", "C", "C", "C", "C", "C", "C", "C", "C", "C", "C", "C", "C", "C", "C", "C", "C", "C", "C", "C", "C", "C", "C", "C", "C", "C", "C", "C", "C", "C", "C", "C", "C", "C", "C", "C", "C", "C", "C", "C", "C", "C", "C", "C", "C", "C", "C", "C", "C", "C", "C", "C", "C", "C", "C", "C", "C", "C", "C", "C", "C", "C", "C", "C", "C", "C", "C", "C", "C", "C", "C", "C", "C", "C", "C", "C", "C", "C", "C", "C", "C", "C", "C", "C", "C", "C", "C", "C", "B", "Pd", "Pd", "Pd", "Pd", "Pd", "Pd", "Pd", "Pd", "B", "Pd", "Pd", "B", "B", "Pd", "Pd", "B", "Pd", "Pd", "Pd", "Pd", "Pd", "Pd", "Pd", "Pd", "B", "B", "Pd", "Pd", "Pd", "Pd", "B", "B"], "cartesian_positions_angstrom": [[-2.547, 4.695, -11.431], [-4.957, 6.098, -11.205], [-0.114, 6.065, -11.191], [-6.317, 1.456, -11.072], [-2.528, 0.16, -10.252], [-1.222, 2.571, -10.162], [-3.921, 2.548, -10.095], [-6.306, 3.903, -9.922], [-6.32, 6.882, -9.853], [-3.86, 4.966, -8.939], [-1.11, 4.911, -8.904], [-2.498, 3.366, -8.463], [-0.301, 0.503, -8.494], [-4.827, 0.472, -8.509], [-4.996, 3.348, -8.391], [-2.57, 7.101, -8.217], [-7.031, 4.018, -7.944], [-2.488, 2.598, -7.044], [-7.458, 2.716, -6.943], [-5.008, 2.61, -6.969], [-1.184, 1.82, -6.933], [-6.375, 5.294, -6.913], [-5.067, 6.153, -6.906], [-3.75, 1.737, -6.91], [-2.537, 6.255, -6.88], [-3.798, 5.394, -6.876], [-6.269, 1.802, -6.854], [-1.269, 5.418, -6.866], [-0.03, 6.214, -6.84], [-3.772, 4.42, -5.709], [-2.509, 3.539, -5.723], [-1.258, 4.43, -5.691], [-3.774, 0.875, -5.667], [-1.235, 0.919, -5.673], [-5.032, 3.561, -5.675], [-6.292, 0.88, -5.667], [-5.051, 7.116, -5.677], [-2.506, 0.024, -5.646], [-7.552, 0.026, -5.652], [-6.295, 4.445, -5.625], [-7.537, 3.565, -5.629], [-2.516, 2.672, -4.428], [-5.028, 2.669, -4.412], [-3.769, 5.34, -4.414], [-2.512, 6.239, -4.407], [-1.258, 1.79, -4.404], [-3.774, 1.78, -4.408], [-1.261, 5.341, -4.408], [-5.03, 6.226, -4.41], [0.001, 6.229, -4.4], [-6.29, 1.788, -4.4], [-6.287, 5.346, -4.391], [-7.555, 2.669, -4.396], [0.0, 0.0, -3.147], [-1.259, 4.451, -3.147], [0.0, 3.561, -3.147], [-1.259, 0.89, -3.147], [-5.036, 0.0, -3.147], [-6.294, 4.451, -3.147], [-5.036, 3.561, -3.147], [-6.294, 0.89, -3.147], [-2.518, 0.0, -3.147], [-3.777, 4.451, -3.147], [-2.518, 3.561, -3.147], [-3.777, 0.89, -3.147], [-6.294, 1.78, -1.888], [0.0, 6.231, -1.888], [-6.294, 5.341, -1.888], [0.0, 2.67, -1.888], [-3.777, 1.78, -1.888], [-5.036, 6.231, -1.888], [-3.777, 5.341, -1.888], [-5.036, 2.67, -1.888], [-1.259, 1.78, -1.888], [-2.518, 6.231, -1.888], [-1.259, 5.341, -1.888], [-2.518, 2.67, -1.888], [-5.036, 3.561, -0.629], [-6.294, 0.89, -0.629], [-5.036, 0.0, -0.629], [-6.294, 4.451, -0.629], [-2.518, 3.561, -0.629], [-3.777, 0.89, -0.629], [-2.518, 0.0, -0.629], [-3.777, 4.451, -0.629], [0.0, 3.561, -0.629], [-1.259, 0.89, -0.629], [0.0, 0.0, -0.629], [-1.259, 4.451, -0.629], [-3.777, 5.341, 0.629], [-5.036, 2.67, 0.629], [-3.777, 1.78, 0.629], [-5.036, 6.231, 0.629], [-1.259, 5.341, 0.629], [-2.518, 2.67, 0.629], [-1.259, 1.78, 0.629], [-2.518, 6.231, 0.629], [-6.294, 5.341, 0.629], [-7.553, 2.67, 0.629], [-6.294, 1.78, 0.629], [-7.553, 6.231, 0.629], [-2.518, 0.0, 1.888], [-3.777, 4.451, 1.888], [-2.518, 3.561, 1.888], [-3.777, 0.89, 1.888], [0.0, 0.0, 1.888], [-1.259, 4.451, 1.888], [0.0, 3.561, 1.888], [-1.259, 0.89, 1.888], [-5.036, 0.0, 1.888], [-6.294, 4.451, 1.888], [-5.036, 3.561, 1.888], [-6.294, 0.89, 1.888], [-1.259, 1.78, 3.147], [-2.518, 6.231, 3.147], [-1.259, 5.341, 3.147], [-2.518, 2.67, 3.147], [-6.294, 1.78, 3.147], [-7.553, 6.231, 3.147], [-6.294, 5.341, 3.147], [-7.553, 2.67, 3.147], [-3.777, 1.78, 3.147], [-5.036, 6.231, 3.147], [-3.777, 5.341, 3.147], [-5.036, 2.67, 3.147], [-0.004, 0.001, 4.403], [-6.292, 0.887, 4.398], [-5.034, -0.003, 4.405], [-2.516, -0.002, 4.407], [-7.55, 3.561, 4.409], [-2.522, 3.561, 4.408], [-1.259, 4.443, 4.401], [-1.262, 0.892, 4.406], [-5.033, 3.56, 4.411], [-6.292, 4.448, 4.407], [-3.777, 4.451, 4.41], [-3.776, 0.887, 4.411], [-0.005, 6.228, 5.66], [-6.293, 1.78, 5.65], [-2.509, 6.229, 5.666], [-1.254, 5.327, 5.659], [-5.035, 6.222, 5.665], [-7.547, 2.665, 5.665], [-1.261, 1.795, 5.662], [-6.301, 5.337, 5.668], [-5.035, 2.675, 5.671], [-2.527, 2.673, 5.668], [-3.772, 5.348, 5.67], [-3.778, 1.784, 5.676], [-6.293, 0.881, 6.883], [-5.042, 7.118, 6.901], [-0.011, 0.031, 6.91], [-1.255, 0.912, 6.919], [-2.507, 0.036, 6.924], [-1.257, 4.395, 6.924], [-2.522, 3.565, 6.939], [-7.535, 3.53, 6.95], [-6.303, 4.446, 6.951], [-3.769, 0.873, 6.948], [-5.034, 3.589, 6.955], [-3.78, 4.475, 6.961], [-1.279, 5.361, 8.072], [-0.062, 6.201, 8.096], [-2.495, 6.212, 8.101], [-5.009, 2.605, 8.105], [-6.366, 5.388, 8.168], [-6.212, 1.698, 8.177], [-3.752, 1.832, 8.179], [-2.503, 2.652, 8.183], [-3.769, 5.444, 8.201], [-1.236, 1.792, 8.215], [-7.505, 2.592, 8.219], [-5.11, 6.273, 8.232], [-5.506, 0.469, 9.214], [-1.282, 0.138, 9.67], [-7.459, 4.234, 9.721], [-2.666, 4.255, 9.704], [-5.063, 3.307, 9.973], [-3.78, 1.064, 10.346], [-5.149, 5.757, 10.908], [-6.489, 1.036, 10.98], [-1.304, 2.422, 11.183], [-1.401, 4.482, 11.573], [-2.688, 6.128, 11.962], [-0.033, 5.98, 12.164], [-1.24, 0.548, 12.039], [-4.929, 1.888, 12.22], [-3.665, 3.566, 12.284], [-6.422, 3.492, 12.312], [-5.082, 5.093, 12.875], [-5.075, 0.084, 13.307], [-2.671, 1.342, 13.456], [-7.516, 1.364, 13.603], [-1.282, 3.884, 13.662], [-5.07, 2.592, 14.531], [-3.695, 5.113, 14.571], [-6.422, 5.109, 14.598], [-1.289, 6.443, 14.82], [-1.351, 1.404, 15.261], [-1.318, 4.579, 15.767], [-3.69, 0.397, 15.881], [-6.397, 0.44, 15.943], [-2.67, 2.938, 15.921], [-7.509, 2.956, 15.963], [-5.059, 5.88, 16.068], [-4.968, 1.952, 16.55]]}}, {"contact_face": "(010)", "contact_strains_percent": [3.7, -2.6], "area_angstrom2": 53.8, "formula": "C180B20Pd59", "electron_barrier_eV": 4.13, "hole_barrier_eV": 1.17, "interface_energy_J_per_m2": 4.44, "k_mesh": [6, 4, 1], "largest_force_eV_per_angstrom": 0.231, "relaxation_settled": true, "thickest_mixed_layer_angstrom": 0.0, "contact_atoms": 79, "contact_atoms_over_3.6_angstrom_from_the_semiconductors": 59, "structure_from_the_learned_potential": {"lattice_angstrom": [[5.035, 0.0, 0.0], [0.0, 10.682, 0.0], [-0.117, -2.097, 38.232]], "species": ["Pd", "B", "Pd", "Pd", "B", "B", "Pd", "B", "Pd", "Pd", "Pd", "Pd", "Pd", "Pd", "Pd", "C", "C", "C", "C", "C", "C", "C", "C", "C", "C", "C", "C", "C", "C", "C", "C", "C", "C", "C", "C", "C", "C", "C", "C", "C", "C", "C", "C", "C", "C", "C", "C", "C", "C", "C", "C", "C", "C", "C", "C", "C", "C", "C", "C", "C", "C", "C", "C", "C", "C", "C", "C", "C", "C", "C", "C", "C", "C", "C", "C", "C", "C", "C", "C", "C", "C", "C", "C", "C", "C", "C", "C", "C", "C", "C", "C", "C", "C", "C", "C", "C", "C", "C", "C", "C", "C", "C", "C", "C", "C", "C", "C", "C", "C", "C", "C", "C", "C", "C", "C", "C", "C", "C", "C", "C", "C", "C", "C", "C", "C", "C", "C", "C", "C", "C", "C", "C", "C", "C", "C", "C", "C", "C", "C", "C", "C", "C", "C", "C", "C", "C", "C", "C", "C", "C", "C", "C", "C", "C", "C", "C", "C", "C", "C", "C", "C", "C", "C", "C", "C", "C", "C", "C", "C", "C", "C", "C", "C", "C", "C", "C", "C", "C", "C", "C", "C", "C", "C", "C", "C", "C", "C", "C", "C", "C", "C", "C", "C", "C", "C", "B", "B", "B", "B", "Pd", "Pd", "Pd", "Pd", "Pd", "Pd", "Pd", "Pd", "Pd", "Pd", "Pd", "Pd", "Pd", "Pd", "Pd", "Pd", "B", "B", "B", "B", "Pd", "Pd", "Pd", "Pd", "Pd", "Pd", "Pd", "Pd", "Pd", "Pd", "Pd", "Pd", "B", "B", "B", "B", "Pd", "Pd", "Pd", "Pd", "Pd", "Pd", "Pd", "Pd", "Pd", "Pd", "Pd", "Pd", "B", "B", "B", "B", "Pd", "Pd", "Pd", "Pd", "Pd", "Pd", "Pd", "Pd"], "cartesian_positions_angstrom": [[2.339, 2.127, -12.147], [4.341, 6.634, -11.907], [3.335, 4.695, -11.91], [3.29, 10.198, -11.92], [1.324, 3.935, -11.766], [4.319, 1.372, -11.768], [2.391, 7.433, -11.793], [1.292, 9.338, -11.724], [4.998, 8.12, -10.492], [0.43, 0.139, -10.343], [5.035, 2.91, -10.324], [1.174, 5.318, -10.165], [3.665, 5.958, -9.588], [2.457, 9.168, -9.596], [2.581, 1.991, -9.569], [1.254, 4.39, -8.22], [0.004, 0.139, -8.215], [5.023, 3.607, -8.222], [4.997, 7.199, -8.2], [1.302, 7.936, -8.186], [3.761, 4.419, -8.171], [2.519, 3.574, -8.159], [3.732, 0.857, -8.123], [1.303, 0.851, -8.117], [3.738, 8.01, -8.107], [2.557, 7.117, -8.11], [2.521, 10.66, -8.101], [0.006, 9.787, -6.984], [1.255, 5.348, -6.974], [5.027, 2.662, -6.971], [5.03, 6.22, -6.958], [1.264, 8.898, -6.945], [1.268, 1.816, -6.931], [3.775, 8.936, -6.914], [3.761, 1.801, -6.922], [3.778, 5.333, -6.918], [2.521, 6.194, -6.916], [2.518, 2.678, -6.905], [2.515, 9.772, -6.882], [5.042, 0.011, -5.682], [1.252, 4.449, -5.682], [5.035, 3.565, -5.679], [-0.0, 7.118, -5.675], [1.252, 8.007, -5.669], [3.78, 8.006, -5.658], [2.515, 7.118, -5.66], [3.783, 4.446, -5.659], [1.26, 0.9, -5.664], [3.775, 0.893, -5.663], [2.517, 3.57, -5.662], [2.512, 0.004, -5.649], [1.258, 5.342, -4.413], [0.0, 9.791, -4.415], [1.255, 8.902, -4.407], [0.0, 6.226, -4.412], [2.516, 2.673, -4.401], [-0.0, 2.67, -4.417], [2.518, 6.228, -4.404], [1.256, 1.784, -4.405], [3.779, 8.902, -4.406], [3.778, 5.341, -4.405], [3.778, 1.781, -4.405], [2.517, 9.791, -4.4], [0.0, 7.121, -3.147], [3.777, 4.451, -3.147], [0.0, 0.0, -3.147], [3.777, 8.011, -3.147], [0.0, 3.561, -3.147], [3.777, 0.89, -3.147], [2.518, 7.121, -3.147], [1.259, 4.451, -3.147], [2.518, 0.0, -3.147], [1.259, 8.011, -3.147], [2.518, 3.561, -3.147], [1.259, 0.89, -3.147], [1.259, 8.902, -1.888], [0.0, 6.231, -1.888], [1.259, 1.78, -1.888], [0.0, 9.792, -1.888], [1.259, 5.341, -1.888], [0.0, 2.67, -1.888], [3.777, 8.902, -1.888], [2.518, 6.231, -1.888], [3.777, 1.78, -1.888], [2.518, 9.792, -1.888], [3.777, 5.341, -1.888], [2.518, 2.67, -1.888], [2.518, 0.0, -0.629], [1.259, 8.011, -0.629], [2.518, 3.561, -0.629], [1.259, 0.89, -0.629], [2.518, 7.121, -0.629], [1.259, 4.451, -0.629], [0.0, 0.0, -0.629], [3.777, 8.011, -0.629], [0.0, 3.561, -0.629], [3.777, 0.89, -0.629], [0.0, 7.121, -0.629], [3.777, 4.451, -0.629], [3.777, 1.78, 0.629], [2.518, 9.792, 0.629], [3.777, 5.341, 0.629], [2.518, 2.67, 0.629], [3.777, 8.902, 0.629], [2.518, 6.231, 0.629], [1.259, 1.78, 0.629], [0.0, 9.792, 0.629], [1.259, 5.341, 0.629], [0.0, 2.67, 0.629], [1.259, 8.902, 0.629], [0.0, 6.231, 0.629], [0.0, 3.561, 1.888], [3.777, 0.89, 1.888], [0.0, 7.121, 1.888], [3.777, 4.451, 1.888], [0.0, 0.0, 1.888], [3.777, 8.011, 1.888], [2.518, 3.561, 1.888], [1.259, 0.89, 1.888], [2.518, 7.121, 1.888], [1.259, 4.451, 1.888], [2.518, 0.0, 1.888], [1.259, 8.011, 1.888], [1.259, 5.341, 3.147], [0.0, 2.67, 3.147], [1.259, 8.902, 3.147], [0.0, 6.231, 3.147], [1.259, 1.78, 3.147], [0.0, 9.792, 3.147], [3.777, 5.341, 3.147], [2.518, 2.67, 3.147], [3.777, 8.902, 3.147], [2.518, 6.231, 3.147], [3.777, 1.78, 3.147], [2.518, 9.792, 3.147], [2.516, 7.127, 4.402], [2.517, 3.557, 4.403], [3.779, 4.444, 4.396], [5.039, 7.124, 4.4], [1.258, 4.449, 4.403], [0.003, 3.554, 4.409], [1.258, 8.017, 4.409], [3.778, 8.01, 4.404], [3.777, 0.888, 4.409], [1.259, 0.885, 4.411], [5.034, -0.0, 4.415], [2.52, -0.0, 4.412], [5.033, 6.232, 5.648], [3.776, 5.335, 5.646], [2.516, 6.234, 5.651], [2.522, 2.66, 5.662], [1.26, 5.341, 5.656], [1.258, 1.772, 5.674], [3.777, 1.767, 5.674], [0.0, 2.657, 5.674], [-0.005, 9.79, 5.683], [3.771, 8.902, 5.673], [1.258, 8.906, 5.683], [2.515, 9.796, 5.682], [0.004, 7.129, 6.905], [2.524, 3.557, 6.906], [3.786, 4.44, 6.902], [2.514, 7.125, 6.906], [1.266, 4.437, 6.906], [3.765, 8.011, 6.928], [0.011, 3.559, 6.924], [1.251, 8.017, 6.942], [3.778, 0.886, 6.947], [1.252, 0.901, 6.96], [2.502, 0.002, 6.954], [5.028, 10.674, 6.963], [0.012, 6.213, 8.117], [3.809, 5.347, 8.111], [2.524, 6.198, 8.136], [1.29, 5.344, 8.143], [2.556, 2.701, 8.195], [3.785, 1.82, 8.196], [1.26, 1.817, 8.222], [0.023, 2.685, 8.228], [1.214, 8.889, 8.236], [3.739, 8.895, 8.234], [2.479, 9.767, 8.244], [4.991, 9.775, 8.25], [2.472, 7.07, 9.356], [3.722, 7.865, 9.372], [2.466, 0.093, 9.392], [3.703, 0.91, 9.398], [4.951, 7.011, 9.417], [1.381, 4.447, 9.417], [2.646, 3.657, 9.416], [3.92, 4.545, 9.432], [0.109, 3.673, 9.455], [1.196, 0.914, 9.48], [1.212, 7.902, 9.481], [4.954, 0.023, 9.514], [4.405, 5.811, 10.469], [1.487, 8.632, 10.866], [1.274, 1.631, 10.915], [4.746, 9.996, 10.997], [3.243, 2.353, 10.99], [2.165, 5.73, 11.024], [3.535, 8.139, 11.416], [2.49, 10.442, 11.441], [0.649, 3.416, 11.746], [5.04, 0.791, 12.476], [4.854, 6.001, 12.466], [0.715, 8.783, 12.701], [3.079, 4.084, 13.393], [2.38, 6.775, 13.618], [2.479, 1.449, 13.648], [3.252, 9.463, 13.837], [4.843, 7.483, 14.991], [4.886, 2.232, 14.9], [0.778, 10.232, 15.053], [0.747, 4.84, 14.851], [1.819, 8.346, 15.053], [1.877, 3.016, 14.936], [3.753, 5.616, 14.786], [3.808, 0.38, 15.147], [2.433, 6.797, 16.337], [2.428, 1.497, 16.359], [3.18, 9.478, 16.475], [3.21, 4.159, 16.212], [4.957, 6.067, 17.417], [4.938, 0.752, 17.424], [0.657, 8.729, 17.446], [0.681, 3.427, 17.396], [2.344, 5.33, 18.756], [2.294, 0.015, 18.787], [3.281, 7.985, 18.806], [3.304, 2.696, 18.746], [4.328, 9.886, 18.785], [4.369, 4.547, 18.782], [1.262, 7.203, 18.807], [1.261, 1.896, 18.777], [4.958, 6.077, 20.151], [4.938, 0.741, 20.152], [0.645, 8.749, 20.164], [0.666, 3.415, 20.149], [2.422, 6.805, 21.221], [2.423, 1.483, 21.149], [3.152, 9.49, 21.169], [3.189, 4.156, 21.232], [4.824, 7.553, 22.605], [4.823, 2.22, 22.634], [0.732, 10.219, 22.629], [0.747, 4.88, 22.639], [1.812, 8.362, 22.532], [1.801, 3.045, 22.465], [3.742, 5.694, 22.626], [3.752, 0.369, 22.494], [2.366, 6.847, 23.946], [2.352, 1.528, 23.827], [3.181, 9.498, 23.85], [3.161, 4.166, 23.972], [4.896, 6.112, 25.043], [4.838, 0.767, 25.101], [0.589, 8.768, 25.146], [0.632, 3.43, 25.217]]}, "structure_relaxed_in_r2scan": {"lattice_angstrom": [[5.035, 0.0, 0.0], [0.0, 10.682, 0.0], [-0.054, -2.042, 38.18]], "species": ["Pd", "B", "Pd", "Pd", "B", "B", "Pd", "B", "Pd", "Pd", "Pd", "Pd", "Pd", "Pd", "Pd", "C", "C", "C", "C", "C", "C", "C", "C", "C", "C", "C", "C", "C", "C", "C", "C", "C", "C", "C", "C", "C", "C", "C", "C", "C", "C", "C", "C", "C", "C", "C", "C", "C", "C", "C", "C", "C", "C", "C", "C", "C", "C", "C", "C", "C", "C", "C", "C", "C", "C", "C", "C", "C", "C", "C", "C", "C", "C", "C", "C", "C", "C", "C", "C", "C", "C", "C", "C", "C", "C", "C", "C", "C", "C", "C", "C", "C", "C", "C", "C", "C", "C", "C", "C", "C", "C", "C", "C", "C", "C", "C", "C", "C", "C", "C", "C", "C", "C", "C", "C", "C", "C", "C", "C", "C", "C", "C", "C", "C", "C", "C", "C", "C", "C", "C", "C", "C", "C", "C", "C", "C", "C", "C", "C", "C", "C", "C", "C", "C", "C", "C", "C", "C", "C", "C", "C", "C", "C", "C", "C", "C", "C", "C", "C", "C", "C", "C", "C", "C", "C", "C", "C", "C", "C", "C", "C", "C", "C", "C", "C", "C", "C", "C", "C", "C", "C", "C", "C", "C", "C", "C", "C", "C", "C", "C", "C", "C", "C", "C", "C", "B", "B", "B", "B", "Pd", "Pd", "Pd", "Pd", "Pd", "Pd", "Pd", "Pd", "Pd", "Pd", "Pd", "Pd", "Pd", "Pd", "Pd", "Pd", "B", "B", "B", "B", "Pd", "Pd", "Pd", "Pd", "Pd", "Pd", "Pd", "Pd", "Pd", "Pd", "Pd", "Pd", "B", "B", "B", "B", "Pd", "Pd", "Pd", "Pd", "Pd", "Pd", "Pd", "Pd", "Pd", "Pd", "Pd", "Pd", "B", "B", "B", "B", "Pd", "Pd", "Pd", "Pd", "Pd", "Pd", "Pd", "Pd"], "cartesian_positions_angstrom": [[2.322, 2.062, -12.108], [4.316, 6.594, -11.896], [3.313, 4.654, -11.936], [3.252, 10.112, -11.962], [1.305, 3.916, -11.762], [4.305, 1.314, -11.843], [2.358, 7.4, -11.821], [1.24, 9.304, -11.726], [4.988, 8.079, -10.478], [0.344, 0.101, -10.338], [5.034, 2.87, -10.33], [1.116, 5.317, -10.161], [3.586, 5.943, -9.614], [2.419, 9.144, -9.606], [2.567, 1.999, -9.554], [1.248, 4.389, -8.202], [0.01, 0.126, -8.203], [5.022, 3.606, -8.21], [5.014, 7.203, -8.185], [1.302, 7.953, -8.153], [3.754, 4.418, -8.158], [2.514, 3.562, -8.139], [3.736, 0.858, -8.13], [1.305, 0.859, -8.113], [3.75, 7.999, -8.106], [2.55, 7.116, -8.094], [2.516, 10.656, -8.086], [0.006, 9.796, -6.978], [1.257, 5.346, -6.959], [5.028, 2.652, -6.965], [5.032, 6.22, -6.962], [1.263, 8.9, -6.931], [1.271, 1.802, -6.925], [3.781, 8.931, -6.924], [3.762, 1.789, -6.923], [3.773, 5.333, -6.921], [2.522, 6.198, -6.909], [2.518, 2.678, -6.9], [2.519, 9.768, -6.883], [5.04, 0.009, -5.681], [1.255, 4.445, -5.676], [5.033, 3.561, -5.682], [-0.001, 7.115, -5.674], [1.252, 8.001, -5.666], [3.785, 8.01, -5.667], [2.518, 7.118, -5.658], [3.779, 4.449, -5.66], [1.257, 0.894, -5.659], [3.776, 0.889, -5.661], [2.518, 3.564, -5.654], [2.514, -0.0, -5.648], [1.256, 5.342, -4.412], [0.004, 9.791, -4.414], [1.256, 8.898, -4.408], [0.0, 6.228, -4.408], [2.516, 2.673, -4.4], [-0.002, 2.668, -4.412], [2.518, 6.227, -4.402], [1.257, 1.784, -4.403], [3.781, 8.902, -4.406], [3.78, 5.34, -4.404], [3.775, 1.78, -4.405], [2.516, 9.788, -4.399], [0.0, 7.121, -3.147], [3.777, 4.451, -3.147], [0.0, 0.0, -3.147], [3.777, 8.011, -3.147], [0.0, 3.561, -3.147], [3.777, 0.89, -3.147], [2.518, 7.121, -3.147], [1.259, 4.451, -3.147], [2.518, 0.0, -3.147], [1.259, 8.011, -3.147], [2.518, 3.561, -3.147], [1.259, 0.89, -3.147], [1.259, 8.902, -1.888], [0.0, 6.231, -1.888], [1.259, 1.78, -1.888], [0.0, 9.792, -1.888], [1.259, 5.341, -1.888], [0.0, 2.67, -1.888], [3.777, 8.902, -1.888], [2.518, 6.231, -1.888], [3.777, 1.78, -1.888], [2.518, 9.792, -1.888], [3.777, 5.341, -1.888], [2.518, 2.67, -1.888], [2.518, 0.0, -0.629], [1.259, 8.011, -0.629], [2.518, 3.561, -0.629], [1.259, 0.89, -0.629], [2.518, 7.121, -0.629], [1.259, 4.451, -0.629], [0.0, 0.0, -0.629], [3.777, 8.011, -0.629], [0.0, 3.561, -0.629], [3.777, 0.89, -0.629], [0.0, 7.121, -0.629], [3.777, 4.451, -0.629], [3.777, 1.78, 0.629], [2.518, 9.792, 0.629], [3.777, 5.341, 0.629], [2.518, 2.67, 0.629], [3.777, 8.902, 0.629], [2.518, 6.231, 0.629], [1.259, 1.78, 0.629], [0.0, 9.792, 0.629], [1.259, 5.341, 0.629], [0.0, 2.67, 0.629], [1.259, 8.902, 0.629], [0.0, 6.231, 0.629], [0.0, 3.561, 1.888], [3.777, 0.89, 1.888], [0.0, 7.121, 1.888], [3.777, 4.451, 1.888], [0.0, 0.0, 1.888], [3.777, 8.011, 1.888], [2.518, 3.561, 1.888], [1.259, 0.89, 1.888], [2.518, 7.121, 1.888], [1.259, 4.451, 1.888], [2.518, 0.0, 1.888], [1.259, 8.011, 1.888], [1.259, 5.341, 3.147], [0.0, 2.67, 3.147], [1.259, 8.902, 3.147], [0.0, 6.231, 3.147], [1.259, 1.78, 3.147], [0.0, 9.792, 3.147], [3.777, 5.341, 3.147], [2.518, 2.67, 3.147], [3.777, 8.902, 3.147], [2.518, 6.231, 3.147], [3.777, 1.78, 3.147], [2.518, 9.792, 3.147], [2.515, 7.124, 4.403], [2.518, 3.555, 4.405], [3.777, 4.447, 4.4], [5.035, 7.125, 4.402], [1.26, 4.448, 4.402], [0.002, 3.557, 4.408], [1.258, 8.018, 4.41], [3.773, 8.013, 4.406], [3.78, 0.886, 4.407], [1.258, 0.887, 4.41], [5.036, -0.003, 4.414], [2.518, 0.003, 4.41], [5.036, 6.234, 5.649], [3.778, 5.342, 5.646], [2.515, 6.233, 5.652], [2.524, 2.66, 5.665], [1.259, 5.342, 5.652], [1.26, 1.773, 5.67], [3.782, 1.772, 5.665], [0.005, 2.661, 5.674], [-0.003, 9.795, 5.683], [3.774, 8.907, 5.675], [1.257, 8.911, 5.677], [2.516, 9.796, 5.675], [0.001, 7.131, 6.901], [2.525, 3.559, 6.908], [3.785, 4.443, 6.895], [2.515, 7.127, 6.909], [1.266, 4.441, 6.904], [3.767, 8.013, 6.928], [0.01, 3.565, 6.922], [1.249, 8.019, 6.931], [3.782, 0.892, 6.938], [1.26, 0.897, 6.952], [2.512, 0.003, 6.948], [5.031, 10.681, 6.957], [0.012, 6.211, 8.108], [3.805, 5.34, 8.11], [2.524, 6.192, 8.129], [1.286, 5.338, 8.144], [2.555, 2.699, 8.191], [3.788, 1.821, 8.191], [1.263, 1.812, 8.209], [0.027, 2.688, 8.226], [1.218, 8.876, 8.236], [3.745, 8.903, 8.235], [2.481, 9.768, 8.242], [5.003, 9.783, 8.242], [2.469, 7.06, 9.355], [3.718, 7.865, 9.36], [2.474, 0.096, 9.386], [3.711, 0.916, 9.396], [4.949, 7.007, 9.404], [1.367, 4.445, 9.413], [2.631, 3.645, 9.412], [3.909, 4.544, 9.428], [0.097, 3.672, 9.436], [1.203, 0.91, 9.466], [1.208, 7.895, 9.47], [4.966, 0.03, 9.503], [4.395, 5.82, 10.482], [1.519, 8.577, 10.868], [1.281, 1.66, 10.884], [4.741, 10.047, 10.997], [3.24, 2.382, 11.015], [2.169, 5.701, 11.054], [3.544, 8.142, 11.403], [2.542, 10.45, 11.433], [0.616, 3.413, 11.741], [5.072, 0.824, 12.472], [4.856, 6.034, 12.49], [0.725, 8.836, 12.671], [3.064, 4.109, 13.409], [2.394, 6.808, 13.626], [2.492, 1.472, 13.636], [3.28, 9.488, 13.837], [4.878, 7.535, 14.977], [4.893, 2.28, 14.89], [0.808, 10.273, 15.041], [0.77, 4.887, 14.868], [1.85, 8.385, 15.048], [1.875, 3.046, 14.947], [3.789, 5.652, 14.76], [3.838, 0.417, 15.118], [2.461, 6.82, 16.32], [2.455, 1.522, 16.336], [3.22, 9.508, 16.457], [3.234, 4.184, 16.199], [4.983, 6.095, 17.403], [4.969, 0.779, 17.398], [0.693, 8.752, 17.428], [0.707, 3.453, 17.375], [2.372, 5.334, 18.73], [2.321, 0.024, 18.775], [3.297, 8.002, 18.772], [3.329, 2.697, 18.728], [4.364, 9.9, 18.75], [4.395, 4.559, 18.751], [1.283, 7.207, 18.784], [1.287, 1.911, 18.746], [4.973, 6.104, 20.116], [4.956, 0.773, 20.11], [0.673, 8.774, 20.126], [0.689, 3.445, 20.112], [2.441, 6.824, 21.174], [2.441, 1.5, 21.142], [3.195, 9.508, 21.145], [3.206, 4.166, 21.2], [4.846, 7.598, 22.565], [4.851, 2.268, 22.58], [0.766, 10.266, 22.566], [0.768, 4.925, 22.587], [1.836, 8.394, 22.489], [1.828, 3.069, 22.469], [3.776, 5.726, 22.57], [3.788, 0.394, 22.482], [2.38, 6.85, 23.874], [2.389, 1.533, 23.812], [3.206, 9.512, 23.816], [3.195, 4.182, 23.917], [4.911, 6.144, 25.008], [4.897, 0.802, 25.046], [0.626, 8.801, 25.093], [0.661, 3.468, 25.164]]}}], "notes_on_the_results": {"notes": ["the search could add or remove atoms at the chemical potentials given, as if from a reservoir, and the interface energy includes what that gained; had the two crystals been their only source, with pure elements left over, the same cells would give 4.48 J/m², or less if those elements reacted in turn"]}, "run_times": ["structure search with the learned potential PET-MAD, 3 runs (139 to 259 atoms): 1,073 to 1,363 s each on 16 vCPUs (AMD EPYC).", "r²SCAN relaxation in our DFT code, 2 runs (206 to 259 atoms): 417 to 2,066 s each on 16 vCPUs (Intel Xeon).", "r²SCAN single point in our DFT code (206 atoms): 661 s on 16 vCPUs (Intel Xeon).", "r²SCAN single point in our DFT code (259 atoms): 460 s on 16 vCPUs (Intel Xeon)."]}